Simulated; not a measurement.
{"formula": "Co2Ge", "space_group": "P6_3/mmc", "property": "relaxed structure and formation energy", "method": {"name": "r²SCAN", "program": "dft", "known_error": "On magnetic metals in our tests, it missed measured formation enthalpies by 0.08 eV per atom and volumes by 2% on average."}, "notes": ["A learned potential took the relaxation's first steps, and DFT finished it. No distortion of lower symmetry was looked for, except any that an order of spins or orbitals brings, so the crystal may be unstable against one.", "The hull is built from a list of measured and predicted phases of these elements, in the same method. Most of those were relaxed by a learned potential and then loosely by DFT, which in a few left the potential's cell as it was.", "In our tests the cohesive energies of 22 transition metals missed by 0.4 eV per atom on average, and a compound carries its elements' errors in proportion.", "The states at the Fermi level are averaged over about 0.1 eV.", "A label such as Co1 counts that element's sites, in the structure's order.", "The formation energy is relative to ferromagnetic fcc Co (lower in r²SCAN than its usual form) and diamond Ge.", "A real form can lie above another if it is made at high pressure or temperature. DFT can also misrank two forms, as r²SCAN puts rutile above anatase, and hcp Co above bcc.", "r²SCAN puts the magnetic metals Cr, Fe and Co too low in energy beside many of their compounds, so one that has been made can seem unstable, most of all where that element is among its competing phases. In our tests, the formation energies of CoSb, Co₂P, Zr₂Co, HfCo₂, FeGe, FeSi and Cr₃Si lay about 0.1 to 0.2 eV per atom above measured ones, but those of Pt's alloys with Cr or Fe (CrPt₃, FePt, FePt₃ and Fe₃Pt) lay about as far below.", "A non-collinear magnetic order, of which none was calculated, may be lower.", "r²SCAN can give a metal moments that are too large, or that the real one lacks, and can choose the wrong order."], "caution": "Some of these results are doubtful; see the notes after them.", "values": {"formation_energy_eV_per_atom": 0.068, "energy_above_hull_meV_per_atom": 138, "cohesive_energy_eV_per_atom": 4.38, "band_gap_eV": 0.0, "states_at_fermi_level_per_eV_per_atom": 0.62, "unenhanced_sommerfeld_coefficient_mJ_per_K2_per_mol_of_atoms": 1.46, "density_g_per_cm3": 9.16, "volume_Å3_per_atom": 11.51, "magnetic_order": "antiferromagnetic", "kind_of_order_is_decided_in_this_method": true, "net_moment_μB_per_formula_unit": 0.0, "dimensions_of_bonding": 3, "is_polar": false, "nearest_neighbours_Å": {"Co–Ge": 2.33, "Co–Co": 2.45}, "neighbours": {"Co1": "8 Co (2 at 2.45 and 6 at 2.63 Å) and 6 Ge at 2.63 Å", "Co2": "5 Ge (3 at 2.33 and 2 at 2.45 Å) and 6 Co at 2.63 Å", "Ge": "11 Co (3 at 2.33, 2 at 2.45 and 6 at 2.63 Å)"}, "shortest_distances_of_other_pairs_Å": {"Ge–Ge": 3.38}, "lowest_mixture_of_other_formulas": [{"formula": "CoGe", "space_group": "Pnma", "share_of_atoms": 0.667, "formation_energy_eV_per_atom": -0.104, "structure_is_by_analogy": true}, {"formula": "Co", "share_of_atoms": 0.333}], "energy_above_that_mixture_meV_per_atom": 138}, "measured": ["Measured: band gap 0 eV (hexagonal, metallic, no gap).", "Measured: density 8.91 g/cm³ (hexagonal).", "Measured: density 8.91 g/cm³ (hexagonal, theoretical)."], "structure": {"cell": {"a": 4.034, "c": 4.901}, "sites": [["Co", "2a", 0, 0, 0], ["Co", "2c", "1/3", "2/3", 0.25], ["Ge", "2d", "1/3", "2/3", 0.75]], "relaxed_in": "r²SCAN", "before_relaxation": {"source": "a calculated one from the Materials Project", "space_group": "P6_3/mmc", "cell": {"a": 4.005, "c": 5.015}, "sites": [["Co", "2a", 0, 0, 0], ["Co", "2c", "1/3", "2/3", 0.25], ["Ge", "2d", "1/3", "2/3", 0.75]]}}, "notes_on_the_results": {"notes": ["In a separate calculation of its elastic constants at 0 K, a strain lowered the structure's energy, so it came out mechanically unstable. These values are for it undistorted.", "Another structure of this formula, one from the Materials Project in space group Pnma, lies 56 meV per atom below the crystal. That structure has a formation energy of 0.012 eV per atom and 11.3 Å³ per atom, and is listed with 12 atoms in its primitive cell. On its own mesh of k-points, that structure's gap is zero in r²SCAN (a full calculation may find another magnetic order). The Materials Project or the COD lists a sample in that space group.", "The relaxed crystal is itself among the listed phases, one from the Materials Project, and the Materials Project or the COD lists a sample in its space group.", "In its magnetic order, a distortion strains the crystal by up to 1.3% and shifts atoms by up to 0.09 Å, which is averaged out in the structure that is given."]}, "run_times": {"relaxation_and_ground_state": ["r²SCAN single point, 9 runs: from 9 s (6 atoms, 800 k-points, light settings) to 5.8 min (12 atoms, 400 k-points, spin-polarised, light settings) on 4 vCPUs, summing to 21 min.", "r²SCAN single point, 5 runs (12 atoms, spin-polarised): from 19 s to 60 s (both of those: 400 k-points, light settings) on 16 vCPUs (AMD EPYC), summing to 2.6 min.", "r²SCAN relaxation, 3 runs (spin-polarised): from 24 s (6 atoms, 800 k-points, 6 steps) to 3.0 min (12 atoms, 280 k-points, 9 steps) on 16 vCPUs (AMD EPYC), summing to 5.1 min.", "r²SCAN single point with band energies (12 atoms, 630 k-points, bands at 258 k-points, spin-polarised): 35 s on 16 vCPUs (AMD EPYC).", "Together these used 3.6 vCPU-hours."]}}